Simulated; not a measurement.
{"formula": "Fe2Se3S", "space_group": "Pm", "property": "spin–orbit splittings at the band edges", "method": {"name": "r²SCAN with spin–orbit coupling", "program": "dft", "known_error": "In our tests on 11 semiconductors with no atom heavier than tellurium, r²SCAN's split-off energies were typically 5% under the measured ones (in Carrier and Wei, arXiv:cond-mat/0403409), while its gaps are usually too narrow, and its spin splittings have had only one test against measurement (Sakano et al., arXiv:1205.3005)."}, "notes": ["The bands, and so the gap, were made self-consistent with spin–orbit coupling, with no atom moved.", "Coordinates of k are in the reciprocal axes of the conventional cell."], "caution": "Some of these results are doubtful; see the notes after them.", "structure": {"cell": {"a": 4.704, "b": 3.534, "c": 5.674, "beta": 91.01}, "sites": [["Fe", "1a", 0, 0, 0], ["Fe", "1b", 0.4848, 0.5, 0.4875], ["Se", "1a", 0.2013, 0, 0.6242], ["Se", "1a", 0.7759, 0, 0.3632], ["Se", "1b", 0.6998, 0.5, 0.869], ["S", "1b", 0.2789, 0.5, 0.1254]], "relaxed_in": "r²SCAN", "starting_structure": "a calculated one from the Open Quantum Materials Database"}, "values": {"r²SCAN_gap_without_the_coupling_eV": 0.82, "r²SCAN_gap_with_the_coupling_eV": 0.81, "valence_top_at": "near k = (0.37, 0, −0.04)", "conduction_bottom_at": "zone-boundary point k = (0, 0.5, 0.5)", "valence_spin_splitting_meV": 3, "conduction_spin_splitting_meV": 0, "conduction_spin_splitting_coefficient_α_eV_Å": 0.05}, "ground_state": {"method": "r²SCAN", "program": "dft", "energy_above_hull_meV_per_atom": 38, "magnetic_order": "none"}, "notes_on_the_results": {"notes": ["r²SCAN's gap with the coupling, 0.81 eV, is well under HSE06's with spin–orbit coupling, 1.60, which can make the spin splittings many times too large.", "Without the coupling, neither edge is a threefold level that lies clear of the other bands, so no split-off energy is given.", "Spins at the valence edge: the band's two branches lie 2.8 meV apart. The edge lies 0.174 Å⁻¹ from the zone-boundary point k = (0.5, 0, 0), where time reversal makes them meet, and 131 meV higher than the band there. That is more than the splitting, so the edge has been moved by something else, and no linear coefficient describes it. Close to that point the band's branches part by 2αk, with α of 0.07 eV Å along [0 1 0], under 0.05 roughly along [1 0 0], and next to nothing at right angles to both, which doesn't count as the edge's.", "Spins at the conduction edge: the band's two branches lie within 1 meV of each other. Near the zone-boundary point k = (0, 0.5, 0.5) they part by 2αk, with a linear coefficient α of 0.05 eV Å along [0 1 0], under 0.05 along [2 0 3], and next to nothing at right angles to both. The spins circle round the point at right angles to k, in Rashba's pattern. Their component along any one axis makes up at most 78% of their squared length, with each direction of k weighted by its splitting squared. Rashba's pattern makes up 89% of the spins' squared length, with the same weights.", "The remaining notes are on the crystal's structure and ground state.", "At its size, the gap in r²SCAN is typically 20 to 40% too narrow, by our tests, and can be under half the real one."]}, "run_times": {"this_property": ["r²SCAN+SOC single point with band energies (6 atoms, 144 k-points, with a search for the band edges over many further k-points): 16 s on 16 vCPUs (AMD EPYC)."]}}